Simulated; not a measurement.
{"formula": "SrRhPdP2", "space_group": "I-4m2", "property": "electric field gradients and quadrupole couplings", "method": {"name": "r²SCAN", "program": "dft", "known_error": "In our tests on 74 crystals, 83 quadrupole couplings of various elements lay typically 10% from the measured ones, and within 25% four times in five, though small ones can be far off."}, "notes": ["The gradients are for atoms at rest. Vzz is the tensor's principal value of largest size. A coupling is the size of eQVzz/h, for the isotope's tabulated quadrupole moment Q (Stone, IAEA, INDC(NDS)-0833, 2021)."], "caution": "Some of these results are doubtful; see the notes after them.", "values": {"sites": {"Sr": {"Vzz_1e21_V_per_m2": -1.13, "asymmetry": 0.0, "Vzz_axis": "along c", "isotope": "87Sr", "quadrupole_coupling_size_MHz": 8.36, "highest_NQR_line_MHz": 1.39}, "Rh": {"Vzz_1e21_V_per_m2": -1.7, "asymmetry": 0.0}, "Pd": {"Vzz_1e21_V_per_m2": null}, "P": {"Vzz_1e21_V_per_m2": 5.0, "asymmetry": 0.08}}}, "structure": {"cell": {"a": 4.168, "c": 9.801}, "sites": [["Sr", "2a", 0, 0, 0], ["Rh", "2c", 0, 0.5, 0.25], ["Pd", "2d", 0, 0.5, 0.75], ["P", "4e", 0, 0, 0.3849]], "relaxed_in": "r²SCAN", "starting_structure": "a calculated one from the Alexandria database"}, "ground_state": {"method": "r²SCAN", "program": "dft", "energy_above_hull_meV_per_atom": 119, "magnetic_order": "none"}, "notes_on_the_results": {"notes": ["In 10²¹ V/m², Vzz comes out as +3.28 (asymmetry 0.00) at Pd. That isn't given as a value, since it's what is left of large parts that cancel, on which our codes have disagreed.", "At Rh and P, a coarser mesh of k-points may change the gradient by up to a quarter, or by 0.04 × 10²¹ V/m² where it is small."]}, "run_times": {"this_property": ["r²SCAN single point with electric field gradients, 2 runs (5 atoms): 25 s (2,025 k-points) and 47 s (4,800 k-points) on 4 vCPUs (Intel Xeon)."]}}